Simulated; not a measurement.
{"formula": "YCo(CN)6", "space_group": "P6_3/mmc", "property": "band gap", "method": {"name": "HSE06, without phonons or spin–orbit coupling, but for the values that name the coupling", "program": "dft", "known_error": "In our tests on eight compounds of Cr, Fe, Co or Ni without moments, HSE06's gap was always wider than the measured one, by 0.5 to 2.3 eV, about as much as it lay above plain r²SCAN's."}, "notes": ["If this gap lies between the filled and the empty d levels of Co, HSE06 may overstate it, since in pyrite it sets such levels over 1 eV farther apart than GW does (Zhang and Jiang, 2021, Front. Chem. 9, 747972).", "The remaining notes are on the crystal's structure and ground state.", "r²SCAN puts the magnetic metals Cr, Fe and Co too low in energy beside many of their compounds, so this crystal's energy above the hull may be too high."], "values": {"band_gap_eV": 6.09, "gap_type": "indirect", "valence_top_at": "M", "conduction_bottom_at": "Γ", "least_direct_gap_eV": 6.25, "least_direct_gap_at": "Γ", "band_gap_with_spin_orbit_eV": 6.08}, "structure": {"cell": {"a": 7.413, "c": 13.001}, "sites": [["Y", "2c", "1/3", "2/3", 0.25], ["Co", "2a", 0, 0, 0], ["C", "12k", 0.1183, 0.2366, 0.0833], ["N", "12k", 0.191, 0.382, 0.136]], "relaxed_in": "r²SCAN", "starting_structure": "a calculated one from the Materials Cloud three-dimensional crystals database, as copied in the data set Massive Atomic Diversity"}, "ground_state": {"method": "r²SCAN", "program": "dft", "energy_above_hull_meV_per_atom": 235, "band_gap_eV": 4.72, "magnetic_order": "none"}, "notes_on_the_results": {"notes": ["The gap with spin–orbit coupling is HSE06's, less the 0.01 eV that the coupling takes from the gap in r²SCAN on this structure."]}, "run_times": {"this_property": ["HSE06 single point with band energies (28 atoms, 18 k-points, bands at 2 k-points): 30 s on 16 vCPUs (AMD EPYC).", "r²SCAN+SOC single point with band energies (28 atoms, 18 k-points, with a search for the band edges over many further k-points): 21 s on 16 vCPUs (AMD EPYC).", "Together these used 14 vCPU-minutes.", "Of these, the runs added for a study of the band edges with spin–orbit coupling (methods run: r²SCAN+SOC) used 5.6 vCPU-minutes.", "A calculation may also rest on runs that weren't added for it."]}}